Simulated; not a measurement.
{"formula": "C12H34B12N4", "space_group": "P-1", "property": "Bader charges", "method": {"name": "r²SCAN+rVV10, with Bader's analysis of the density", "program": "our DFT code", "known_error": "In our tests on over 100 crystals, our DFT code's and VASP's mean charges of an element differed by 0.01 e in the median, and by about 0.3 e at most, in perchlorates, where our DFT code's match a calculation with all the electrons."}, "notes": ["Sites are numbered by element in the order of the structure's list, and are given only where an element's atoms differ by 0.05 e or more.", "A Bader charge is not an oxidation state: in a salt it's usually smaller, and in an alloy it also counts how the atoms share the space.", "Our own script averages the atoms' charges, and gives any maximum of the density on a bond between two like atoms of a non-metal or metalloid to those atoms.", "The remaining notes are on the crystal's structure and ground state.", "In a crystal of molecules, the gap in r²SCAN+rVV10 was typically 35 to 45% narrower than by G₀W₀ in our tests."], "structure": {"cell": {"a": 8.118, "b": 8.275, "c": 8.704, "alpha": 69.33, "beta": 83.43, "gamma": 68.15}, "sites": [["C", "2i", 0.0814, 0.2289, 0.0711], ["C", "2i", 0.0778, 0.204, 0.7947], ["C", "2i", 0.145, 0.1078, 0.5483], ["C", "2i", 0.2334, 0.2688, 0.1173], ["C", "2i", 0.2637, 0.9607, 0.9761], ["C", "2i", 0.2807, 0.9271, 0.832], ["H", "2i", 0.0231, 0.6633, 0.2626], ["H", "2i", 0.032, 0.6457, 0.9829], ["H", "2i", 0.021, 0.2207, 0.5002], ["H", "2i", 0.0348, 0.1411, 0.1786], ["H", "2i", 0.1458, -0.0199, 0.5382], ["H", "2i", 0.1612, 0.4694, 0.4782], ["H", "2i", 0.188, 0.3446, 0.2037], ["H", "2i", 0.2152, 0.8392, 0.3407], ["H", "2i", 0.2225, 0.6425, 0.7091], ["H", "2i", 0.2574, 0.1402, 0.4829], ["H", "2i", 0.2855, 0.3504, 0.0092], ["H", "2i", 0.3301, 0.8771, 0.0933], ["H", "2i", 0.3412, 0.1401, 0.1776], ["H", "2i", 0.3634, 0.809, 0.7983], ["H", "2i", 0.3894, 0.5481, 0.1769], ["H", "2i", 0.4093, 0.229, 0.7746], ["H", "2i", 0.508, 0.1716, 0.4477], ["B", "2i", 0.3021, 0.4822, 0.4865], ["B", "2i", 0.3333, 0.6976, 0.4072], ["B", "2i", 0.3384, 0.5834, 0.6227], ["B", "2i", 0.4353, 0.5278, 0.3109], ["B", "2i", 0.4453, 0.3424, 0.6607], ["B", "2i", 0.5047, 0.3083, 0.4684], ["N", "2i", 0.1359, 0.1335, 0.9502], ["N", "2i", 0.1636, 0.0804, 0.721]], "relaxed_in": "r²SCAN+rVV10", "starting_structure": "a measured one from the Crystallography Open Database"}, "values": {"mean_charges_e": {"C": 0.42, "H": -0.17, "B": 0.5, "N": -1.34}, "charges_of_unlike_sites_e": {"C1": 0.35, "C2": 1.09, "C3": 0.29, "C4": -0.03, "C5": 0.39, "C6": 0.4, "H1": 0.19, "H2": 0.05, "H3": 0.09, "H4": 0.06, "H5": 0.08, "H6": -0.65, "H7": 0.03, "H8": -0.65, "H9": -0.65, "H10": 0.1, "H11": 0.05, "H12": 0.18, "H13": 0.04, "H14": 0.17, "H15": -0.64, "H16": -0.64, "H17": -0.64, "B1": 0.49, "B2": 0.47, "B3": 0.5, "B4": 0.52, "B5": 0.52, "B6": 0.52}, "mean_basin_volumes_Å3": {"C": 9.6, "H": 7.8, "B": 6.6, "N": 10.8}}, "ground_state": {"method": "r²SCAN+rVV10", "program": "our DFT code", "energy_above_hull_meV_per_atom": 226, "magnetic_order": "none"}, "notes_on_the_results": {"notes": ["The remaining notes are on the crystal's structure and ground state.", "Its volume ends 8% smaller than in the measured structure from which it began. The calculation leaves out thermal and zero-point expansion."]}, "run_times": {"this_property": ["Our DFT code, r²SCAN+rVV10 single point with Bader charges (62 atoms, 80 k-points): 34 s on 16 vCPUs (AMD EPYC)."]}}